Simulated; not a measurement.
{"formula": "MgCdO2", "space_group": "Cm", "property": "piezoelectric response", "method": {"name": "r²SCAN, from the Berry phases and stresses of strained cells, the Born charges and the vibrations at Γ, at 0 K", "program": "dft", "known_error": "In our tests of r²SCAN on three crystals like wurtzite, d₃₃ was 2 to 20% from the measured one, and a soft crystal's coefficients, or those whose electrons' and atoms' parts largely cancel, can be much further off."}, "notes": ["The coefficients are the independent ones of one domain, in Voigt's notation, with x along a and y in the plane of a and b. e is for a held strain, and d for a free crystal. Both change sign in the inverted crystal.", "The remaining notes are on the crystal's structure and ground state.", "The gap of an oxide of Zn, Cd, In or tetravalent Sn in r²SCAN is often half the real one."], "caution": "The crystal's structure or ground state is in some doubt; see the notes after the results.", "values": {"largest_longitudinal_e_C_per_m2": 1.01, "largest_longitudinal_d_pC_per_N": 9.8, "largest_shear_d_pC_per_N": 17.8, "size_of_hydrostatic_d_pC_per_N": 0.9, "largest_longitudinal_g_mV_m_per_N": 118, "largest_thickness_coupling_k2_percent": 7.4, "largest_shear_thickness_coupling_k2_percent": 17.2, "largest_clamped_film_e31f_C_per_m2": 1.0, "largest_harvesting_figure_GPa": 13.1, "e_C_per_m2": {"e11": -0.94, "e12": 0.35, "e13": 0.54, "e15": -0.32, "e24": 0.78, "e26": 0.34, "e31": -0.29, "e32": 0.72, "e33": -0.31, "e35": 0.5}, "d_pC_per_N": {"d11": -9.3, "d12": 2.8, "d13": 6.2, "d15": -5.0, "d24": 17.1, "d26": 5.0, "d31": -3.0, "d32": 6.2, "d33": -2.4, "d35": 10.1}, "elastic_constants_GPa": {"C11": 180, "C12": 69.0, "C13": 92.3, "C22": 166, "C23": 96.3, "C33": 164, "C44": 41.4, "C55": 36.4, "C66": 21.4, "C15": 3.7, "C25": 13.3, "C35": -23.6, "C46": 13.9}}, "structure": {"cell": {"a": 11.229, "b": 3.363, "c": 5.952, "beta": 99.67}, "sites": [["Mg", "2a", 0, 0, 0], ["Mg", "2a", 0.2581, 0, 0.7583], ["Cd", "2a", 0.5074, 0, 0.5137], ["Cd", "2a", 0.7488, 0, 0.2342], ["O", "2a", 0.0811, 0, 0.7308], ["O", "2a", 0.3088, 0, 0.4593], ["O", "2a", 0.549, 0, 0.1668], ["O", "2a", 0.8222, 0, 0.9148]], "relaxed_in": "r²SCAN", "starting_structure": "a calculated one from the Alexandria database"}, "ground_state": {"method": "r²SCAN", "program": "dft", "energy_above_hull_meV_per_atom": 121, "magnetic_order": "none"}, "notes_on_the_results": {"notes": ["The longitudinal e is largest in size along (x, y, z) = (0.99, 0.00, 0.16), at −1.01 C/m². Of that, +0.54 comes from the electrons with the atoms held, and −1.55 from the atoms' shifts.", "A plate's most nearly longitudinal thickness vibration has a coupling k² of up to 7.4%, with the plate's normal along (x, y, z) = (0.99, 0.00, 0.16). Along it, the static permittivity with the cell held is 7.9, and the stiffness against stretching is 181 GPa. A shear thickness vibration's k² is up to 17.2%, with the normal along b. Its motion is along (x, y, z) = (0.44, 0.00, 0.90), with an e of 0.85 C/m² in size and a stiffness at zero field of 48.6 GPa. The static permittivity along that normal is 8.1.", "In a film that its substrate holds in the plane, the transverse coefficient e₃₁,f, which is the charge on its faces for a stretch in the plane, is up to 1.00 C/m² in size, with the film's normal along (x, y, z) = (0.98, 0.00, 0.20). With that normal, e₃₁,f is +1.00 C/m² for a stretch along (x, y, z) = (−0.20, 0.00, 0.98), against +0.86 for one across that. Of the +1.00, −0.55 comes from the electrons with the atoms held, and +1.55 from the atoms' shifts. The harvesting figure e₃₁,f²/ε is up to 13.1 GPa, with the normal along (x, y, z) = (0.98, 0.00, 0.20), where the film's relative permittivity is 8.5.", "In size, the largest longitudinal d is 9.8 pC/N, along (x, y, z) = (0.99, 0.00, 0.13). The largest voltage coefficient g of a plate with electrodes on its faces, which is d over the free crystal's permittivity, both along its normal, is 118 mV m/N, along (x, y, z) = (0.23, 0.79, 0.57). The largest shear coefficient of any cut is 17.8 pC/N in size, with the field along b, and the shear in a plane that contains the field. The hydrostatic coefficient, which is the polarisation that an equal pressure on all sides gives, is 0.9 pC/N in size.", "The remaining notes are on the crystal's structure and ground state.", "Another structure of this formula, one from OQMD in space group R-3m, lies 62 meV per atom below the crystal."]}, "run_times": {"this_property": ["r²SCAN DFPT Γ-point phonons, permittivity and Born charges with their ground state (8 atoms, 216 k-points, further k-points of its own for the field's response): 83 s on 16 vCPUs (AMD EPYC).", "r²SCAN single point with Berry-phase polarisation, 5 runs (8 atoms, 600 k-points): 31 to 36 s each on 4 vCPUs (AMD EPYC), summing to 2.8 min.", "r²SCAN single point with Berry-phase polarisation, 4 runs (8 atoms, 600 k-points): 12 to 16 s each on 16 vCPUs (AMD EPYC), summing to 57 s.", "Together these used 48 vCPU-minutes."]}}